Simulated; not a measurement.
{"formula": "Ni2NbAl", "space_group": "Fm-3m", "property": "relaxed structure and ground state", "method": {"name": "rVV10", "program": "VASP 6.6.1", "in_general": "The crystal is relaxed with density functional theory in VASP, a plane-wave PAW code, using rVV10, a nonlocal van der Waals functional, with spin. DFT starts from a learned potential's guess (PET-MAD or PET-OMat) where that lies near the starting structure, and from the starting structure too where the guess goes far. A few collinear magnetic orders are tried wherever a moment survives, and the relaxation keeps the starting symmetry unless such an order lowers it. All this is at 0 K, for perfectly ordered crystals, without zero-point energy, spin–orbit coupling or a Hubbard U. VASP gives the energies, forces and stresses, and our own optimiser moves the atoms and the cell, with the stress corrected for the finite cutoff."}, "structure": {"cell": {"a": 6.022}, "sites": [["Ni", "8c", 0.25, 0.25, 0.25], ["Nb", "4a", 0, 0, 0], ["Al", "4b", 0.5, 0.5, 0.5]], "relaxed_in": "rVV10", "starting_structure": "a calculated one from the Materials Project", "before_relaxation": {"space_group": "Fm-3m", "cell": {"a": 5.961}, "sites": [["Ni", "8c", 0.25, 0.25, 0.25], ["Nb", "4a", 0, 0, 0], ["Al", "4b", 0.5, 0.5, 0.5]]}}, "values": {"volume_Å3_per_atom": 13.65, "density_g_per_cm3": 7.22, "formation_energy_eV_per_atom": -0.438, "band_gap_eV": 0.0, "magnetic_order": "none"}, "notes_on_the_results": {"notes": ["Relaxed Ni₂NbAl: space group Fm-3m, 4 atoms in the primitive cell, 13.65 Å³ per atom, 7.22 g/cm³", "Neighbours: Ni has 4 Nb at 2.61 Å, 4 Al at 2.61 Å and 6 Ni at 3.01 Å. Nb has 8 Ni at 2.61 Å and 6 Al at 3.01 Å. Al has 8 Ni at 2.61 Å and 6 Nb at 3.01 Å.", "Formation energy: −0.438 eV per atom, from ferromagnetic fcc Ni (space group Fm-3m), bcc Nb (space group Im-3m) and fcc Al (space group Fm-3m).", "Magnetism: no moments. No lower state came from starting with parallel or opposed spins.", "Band gap (rVV10): none, so it is a metal. The density of states at the Fermi level, averaged over about 0.1 eV, is 0.60 per eV per atom."]}, "run_times": {"this_calculation": ["VASP, rVV10 single point, 11 runs (light settings): from 26 s (4 atoms, 8×8×8 k-mesh) to 4.8 min (8 atoms, 256 k-points, spin-polarised) on 16 vCPUs, summing to 20 min.", "The learned potential PET-OMat, finite-difference Hessian to precondition DFT's relaxation, 2 runs (4 atoms): 8 s each on 4 vCPUs (Intel Xeon).", "VASP, rVV10 relaxation, 2 runs (4 atoms, 3 steps): 1.8 min (7×7×7 k-mesh) and 2.8 min (2,000 k-points) on 16 vCPUs.", "VASP, rVV10 single point with band energies (4 atoms, 9×9×9 k-mesh, bands at 83 k-points): 55 s on 16 vCPUs (Intel Xeon).", "Together these used 6.9 vCPU-hours."]}}